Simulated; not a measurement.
{"series": "a proton that crosses the interface in a stack of SiO₂ on 4H-SiC(1-100)", "what_changes": "the site", "about": "These values are gathered from the members' own records, and the series may have further members that aren't given here. A pair of members is compared in the methods that have both. The methods disagree on it if two put it in opposite orders, each by more than any stated margin, and it's otherwise too close to tell if one is within that margin. Signs are counted likewise. A percentage is null where the mean size is within the margin. Agreement between methods doesn't show that they're right.", "quantities": [{"quantity": "the barrier from the start, in eV", "methods_and_checks": ["Plane-wave PAW DFT, with waves that fade out about a cutoff of 510 eV and end at 561, the one k-point (¼, ¼, ¼) and 0.01 eV of Gaussian smearing. A learned potential proposed each route, and r²SCAN and HSE06 each relaxed its ends and its elastic band, unless a member's note says otherwise. The other hybrids are single points on HSE06's path, and the other functionals on r²SCAN's. Each member has its own lowest route, so the partner atoms can differ, as well as what the series changes. A route has a start and an end. Each is this route's own local minimum, with the reactants or the products side by side, and their lowest form can lie well under it. Against 10 measured activation energies of H₂'s reaction with dangling bonds and of the H's loss, with zero-point terms, HSE06 was 0.35 eV off on average (16% of their size). That missed our marks, but beat predicting no change between like cases. The others' mean misses were: HISS 0.36 eV (17%), r²SCAN 0.39 eV (18%). At the Si and Ge of a channel, its barriers counted from H₂ in the gas were on average 0.33 eV too low (21%), and its energies to free an H atom 0.48 eV too high (18%). Some of the measured barriers count from H₂ dissolved in the oxide, which could move that first error by 0.1 eV (6%) either way. Those are all in Si, SiGe, SiC or SiO₂, and no other material's, passivant's or step's energy was checked."], "members": [{"member": "one of the stack's own O atoms, at O200, 1.1 Å into the amorphous SiO₂ from interface 1, 4H-SiC(1-100) under SiO₂", "HSE06": 1.25, "HISS": 1.36, "r²SCAN": 1.2}, {"member": "one of the stack's own O atoms, at O222, 1.3 Å into the amorphous SiO₂ from interface 2, 4H-SiC(1-100) under SiO₂", "note": "In HSE06 and r²SCAN H266 starts on C5 alone, and not midway in a bond.", "HSE06": 0.93, "HISS": 1.06, "r²SCAN": 0.93}, {"member": "one of the stack's own O atoms, at O234, 1.2 Å into the amorphous SiO₂ from interface 2, 4H-SiC(1-100) under SiO₂", "HSE06": 1.43, "HISS": 1.56, "r²SCAN": 1.37}, {"member": "one of the stack's own O atoms, at O256, 1.2 Å into the amorphous SiO₂ from interface 2, 4H-SiC(1-100) under SiO₂", "note": "In HSE06 and r²SCAN H266 starts on C24 alone, and not midway in a bond.", "HSE06": 0.84, "HISS": 0.95, "r²SCAN": 0.87}], "agreement": {"margin": 0.05, "all methods": {"on_each_member's_sign": {"agree": 4, "disagree": 0}, "on_each_pair's_order": {"agree": 6, "disagree": 0}}, "HISS against HSE06": {"on_each_member's_sign": {"agree": 4, "disagree": 0}, "on_each_pair's_order": {"agree": 6, "disagree": 0}, "mean_difference": 0.12, "mean_absolute_difference_as_percent_of_the_mean_size": 10.8, "mean_absolute_difference_in_changes_between_members_as_percent_of_their_mean_size": 3.8}, "r²SCAN against HSE06": {"on_each_member's_sign": {"agree": 4, "disagree": 0}, "on_each_pair's_order": {"agree": 6, "disagree": 0}, "mean_difference": -0.02, "mean_absolute_difference_as_percent_of_the_mean_size": 3.1, "mean_absolute_difference_in_changes_between_members_as_percent_of_their_mean_size": 15.3}}}, {"quantity": "the reverse barrier, in eV", "methods_and_checks": ["Plane-wave PAW DFT, with waves that fade out about a cutoff of 510 eV and end at 561, the one k-point (¼, ¼, ¼) and 0.01 eV of Gaussian smearing. A learned potential proposed each route, and r²SCAN and HSE06 each relaxed its ends and its elastic band, unless a member's note says otherwise. The other hybrids are single points on HSE06's path, and the other functionals on r²SCAN's. Each member has its own lowest route, so the partner atoms can differ, as well as what the series changes. A route has a start and an end. Each is this route's own local minimum, with the reactants or the products side by side, and their lowest form can lie well under it. Against 10 measured activation energies of H₂'s reaction with dangling bonds and of the H's loss, with zero-point terms, HSE06 was 0.35 eV off on average (16% of their size). That missed our marks, but beat predicting no change between like cases. The others' mean misses were: HISS 0.36 eV (17%), r²SCAN 0.39 eV (18%). At the Si and Ge of a channel, its barriers counted from H₂ in the gas were on average 0.33 eV too low (21%), and its energies to free an H atom 0.48 eV too high (18%). Some of the measured barriers count from H₂ dissolved in the oxide, which could move that first error by 0.1 eV (6%) either way. Those are all in Si, SiGe, SiC or SiO₂, and no other material's, passivant's or step's energy was checked."], "members": [{"member": "one of the stack's own O atoms, at O200, 1.1 Å into the amorphous SiO₂ from interface 1, 4H-SiC(1-100) under SiO₂", "HSE06": 2.06, "HISS": 2.19, "r²SCAN": 1.94}, {"member": "one of the stack's own O atoms, at O222, 1.3 Å into the amorphous SiO₂ from interface 2, 4H-SiC(1-100) under SiO₂", "note": "In HSE06 and r²SCAN H266 starts on C5 alone, and not midway in a bond.", "HSE06": 1.74, "HISS": 1.89, "r²SCAN": 1.67}, {"member": "one of the stack's own O atoms, at O234, 1.2 Å into the amorphous SiO₂ from interface 2, 4H-SiC(1-100) under SiO₂", "HSE06": 2.21, "HISS": 2.35, "r²SCAN": 2.08}, {"member": "one of the stack's own O atoms, at O256, 1.2 Å into the amorphous SiO₂ from interface 2, 4H-SiC(1-100) under SiO₂", "note": "In HSE06 and r²SCAN H266 starts on C24 alone, and not midway in a bond.", "HSE06": 1.99, "HISS": 2.15, "r²SCAN": 1.95}], "agreement": {"margin": 0.05, "all methods": {"on_each_member's_sign": {"agree": 4, "disagree": 0}, "on_each_pair's_order": {"agree": 5, "disagree": 0, "too_close_to_tell": 1}}, "HISS against HSE06": {"on_each_member's_sign": {"agree": 4, "disagree": 0}, "on_each_pair's_order": {"agree": 5, "disagree": 0, "too_close_to_tell": 1}, "mean_difference": 0.145, "mean_absolute_difference_as_percent_of_the_mean_size": 7.2, "mean_absolute_difference_in_changes_between_members_as_percent_of_their_mean_size": 6.8}, "r²SCAN against HSE06": {"on_each_member's_sign": {"agree": 4, "disagree": 0}, "on_each_pair's_order": {"agree": 5, "disagree": 0, "too_close_to_tell": 1}, "mean_difference": -0.09, "mean_absolute_difference_as_percent_of_the_mean_size": 4.5, "mean_absolute_difference_in_changes_between_members_as_percent_of_their_mean_size": 21.6}}}, {"quantity": "the reaction energy, in eV", "methods_and_checks": ["Plane-wave PAW DFT, with waves that fade out about a cutoff of 510 eV and end at 561, the one k-point (¼, ¼, ¼) and 0.01 eV of Gaussian smearing. A learned potential proposed each route, and r²SCAN and HSE06 each relaxed its ends and its elastic band, unless a member's note says otherwise. The other hybrids are single points on HSE06's path, and the other functionals on r²SCAN's. Each member has its own lowest route, so the partner atoms can differ, as well as what the series changes. A route has a start and an end. Each is this route's own local minimum, with the reactants or the products side by side, and their lowest form can lie well under it. Against 10 measured activation energies of H₂'s reaction with dangling bonds and of the H's loss, with zero-point terms, HSE06 was 0.35 eV off on average (16% of their size). That missed our marks, but beat predicting no change between like cases. The others' mean misses were: HISS 0.36 eV (17%), r²SCAN 0.39 eV (18%). At the Si and Ge of a channel, its barriers counted from H₂ in the gas were on average 0.33 eV too low (21%), and its energies to free an H atom 0.48 eV too high (18%). Some of the measured barriers count from H₂ dissolved in the oxide, which could move that first error by 0.1 eV (6%) either way. Those are all in Si, SiGe, SiC or SiO₂, and no other material's, passivant's or step's energy was checked."], "members": [{"member": "one of the stack's own O atoms, at O200, 1.1 Å into the amorphous SiO₂ from interface 1, 4H-SiC(1-100) under SiO₂", "HSE06": -0.81, "HISS": -0.84, "r²SCAN": -0.74}, {"member": "one of the stack's own O atoms, at O222, 1.3 Å into the amorphous SiO₂ from interface 2, 4H-SiC(1-100) under SiO₂", "note": "In HSE06 and r²SCAN H266 starts on C5 alone, and not midway in a bond.", "HSE06": -0.8, "HISS": -0.82, "r²SCAN": -0.74}, {"member": "one of the stack's own O atoms, at O234, 1.2 Å into the amorphous SiO₂ from interface 2, 4H-SiC(1-100) under SiO₂", "HSE06": -0.78, "HISS": -0.79, "r²SCAN": -0.71}, {"member": "one of the stack's own O atoms, at O256, 1.2 Å into the amorphous SiO₂ from interface 2, 4H-SiC(1-100) under SiO₂", "note": "In HSE06 and r²SCAN H266 starts on C24 alone, and not midway in a bond.", "HSE06": -1.15, "HISS": -1.2, "r²SCAN": -1.08}], "agreement": {"margin": 0.05, "all methods": {"on_each_member's_sign": {"agree": 4, "disagree": 0}, "on_each_pair's_order": {"agree": 3, "disagree": 0, "too_close_to_tell": 3}}, "HISS against HSE06": {"on_each_member's_sign": {"agree": 4, "disagree": 0}, "on_each_pair's_order": {"agree": 3, "disagree": 0, "too_close_to_tell": 3}, "mean_difference": -0.0275, "mean_absolute_difference_as_percent_of_the_mean_size": 3.1, "mean_absolute_difference_in_changes_between_members_as_percent_of_their_mean_size": 11.6}, "r²SCAN against HSE06": {"on_each_member's_sign": {"agree": 4, "disagree": 0}, "on_each_pair's_order": {"agree": 3, "disagree": 0, "too_close_to_tell": 3}, "mean_difference": 0.0675, "mean_absolute_difference_as_percent_of_the_mean_size": 7.6, "mean_absolute_difference_in_changes_between_members_as_percent_of_their_mean_size": 2.7}}}]}